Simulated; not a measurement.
{"formula": "MnIrO4", "space_group": "Cmmm", "property": "magnetic ground state among collinear orders", "method": {"name": "r²SCAN+U (U = 1.7 eV on Mn)", "program": "The DFT code, and the DFT code for spin–orbit coupling, in r²SCAN's locally collinear form", "known_error": "On oxides and halides with a U in our tests, it told rightly whether a magnet has a net moment or is an antiferromagnet in 158 of 184, missed measured ordered moments by 0.3 μB on average, and gave an order to 10 of 11 that really have none. Its competing phases and elements may have used any of our builds. Put on one zero, their energies agreed within 0.13 meV per atom in nine of ten, but about one magnetic run in fifty ended in another state."}, "notes": ["The moments are spins alone, and a site's is that within a sphere whose radius is about 0.4 of its atom's shortest bond. That holds only a third to three quarters of a 4d or 5d ion's spin.", "A label such as O1 counts that element's sites, in the structure's order.", "The values with spin–orbit coupling rest on a further run, with no atom moved and the spins started along c. All the others leave it out.", "The polarisation is averaged over about 0.1 eV.", "Moments that are too large can reverse the polarisation's sign, as they do in iron.", "The magnetic orders were compared without spin–orbit coupling, which is strong on Ir, and can change which is lowest."], "caution": "Some of these results are doubtful; see the notes after them.", "values": {"magnetic_order": "ferrimagnetic", "kind_of_order_is_decided_in_this_method": true, "net_moment_μB_per_formula_unit": 2.13, "magnetisation_T": 0.4, "site_moments_μB": {"Mn": 3.08, "Ir": -0.56, "O1": -0.18, "O2": -0.1}, "spin_polarisation_at_fermi_level_percent": 41, "with_spin_orbit": {"sizes_of_spin_moments_μB": {"Mn": 3.08, "Ir": 0.52, "O": {"from": 0.1, "to": 0.17}}, "net_spin_moment_μB_per_formula_unit": 2.22}, "without_it_on_the_same_k_points": {"sizes_of_spin_moments_μB": {"Mn": 3.08, "Ir": 0.57, "O": {"from": 0.11, "to": 0.18}}, "net_spin_moment_μB_per_formula_unit": 2.1}, "list_of_orders": [{"order": "parallel spins on Mn with Ir opposed", "energy_meV_per_magnetic_atom": 0}, {"order": "spins opposed in none of the Mn–Mn pairs at 3.11 Å, all at 4.44 Å and none at 6.27 Å (0.4 μB on Ir)", "energy_meV_per_magnetic_atom": 31}, {"order": "spins opposed in half of the Mn–Mn pairs at 3.11 Å, half at 4.44 Å and all at 6.27 Å (0.4 μB on Ir)", "energy_meV_per_magnetic_atom": 51}, {"order": "spins opposed in none of the Mn–Mn pairs at 3.11 Å, half at 4.44 Å and all at 6.27 Å", "energy_meV_per_magnetic_atom": 54}, {"order": "spins opposed in all of the Mn–Mn pairs at 3.11 Å, none at 4.44 Å and none at 6.27 Å (0.4 μB on Ir)", "energy_meV_per_magnetic_atom": 99}]}, "structure": {"cell": {"a": 6.291, "b": 6.27, "c": 3.113}, "sites": [["Mn", "2a", 0, 0, 0], ["Ir", "2c", 0.5, 0, 0.5], ["O", "4h", 0.1954, 0, 0.5], ["O", "4i", 0, 0.3034, 0]], "relaxed_in": "r²SCAN+U (U = 1.7 eV on Mn)", "starting_structure": "a calculated one from the Open Quantum Materials Database"}, "ground_state": {"method": "r²SCAN+U", "program": "The DFT code, and the DFT code for spin–orbit coupling, in r²SCAN's locally collinear form", "energy_above_hull_meV_per_atom": 11}, "notes_on_the_results": {"notes": ["By their coarse meshes of k-points, the list's energies can be several meV off.", "Spins are parallel out to 3.11 Å, and opposed in all of the Ir–Mn pairs at 3.50 Å and in none of the Ir–Ir pairs at 4.44 Å.", "This is the lowest state found from ten collinear starts. The list's distances and energies, per Mn or Ir atom, are from rougher runs with fewer k-points, on the structure relaxed from parallel spins. With the two compared states relaxed and with the full k-points, the best other state whose large spins aren't parallel lies 29 meV per Mn or Ir atom higher. The list leaves out further states, from +67 up.", "The electrons with a U may settle in several states, and this is the lowest that a search found in this cell.", "The crystal comes out as a metal with its U, which suits insulators: a U favours moments, and an order of charges or orbitals that would open a gap can be missed.", "That build's U acts on slightly different orbitals, and its runs started from the ground state's moments, but not from its filling of the orbitals. Of the runs with and without the coupling, the DFT code warned, as it usually does for a metal with a U, that a state with another order of spins, orbitals or charges may be lower and have a gap.", "With spin–orbit coupling, Ir's spin density can point many ways within each atom, and r²SCAN has no unique form for that. The run with it takes the locally collinear form, which follows the spin's direction at each point. The gap and Ir's spin can depend strongly on that choice, and on the code. The projected form, which is the DFT code's default and takes only the spin along one axis, tends to give narrower gaps, and the multicollinear form wider ones. None is known to be the most accurate.", "The integral of the spin density's size, whatever its direction, is 4.93 μB per formula unit with the coupling and 5.06 without it."]}}